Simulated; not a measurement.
{"series": "Core levels after adsorption of compounds of Al on bare cubic TaN(100), distorted", "what_changes": "the ligands", "about": "These values are gathered from the members' own records, and the series may have further members that aren't given here. A pair of members is compared in the methods that have both. The methods disagree on it if two put it in opposite orders, each by more than any stated margin, and it's otherwise too close to tell if one is within that margin. Signs are counted likewise. A percentage is null where the mean size is within the margin. Agreement between methods doesn't show that they're right.", "quantities": [{"quantity": "Al 2p3/2 binding energy from the Fermi level, in eV", "methods_and_checks": ["Plane-wave PAW DFT in VASP 6.6.1, as the difference of total energies with and without a core hole, corrected on a surface for the hole's periodic images. Each functional takes the same structure, which r²SCAN+rVV10 in our DFT code relaxed, mostly from a learned potential's proposal. Each element's binding energies are tied to one measured line, so the functionals' agreement on their size shows little, and it's their changes between members that test them. The runs have a frozen core, and on our test molecules r²SCAN's 2p shifts of Al, Si, P and S were on average 6 to 7% larger than all-electron PySCF's, by up to 0.6 eV, and some metals' were off by as large a share or more. A small shift whose initial- and final-state parts nearly cancel can be off by a larger one. A member with unlike atoms of an element gives the sort that its note names. Unless the quantity names an element, that atom can be of another element from one member to the next, as the one that binds comes first. Outside metals each face has its own zero, its vacuum level, so a change of binding energy between faces includes that of their potentials, and spectra wouldn't show it as it stands. Members can differ in their site and coverage, and their own records have the known errors."], "members": [{"member": "AlCl3", "note": "2p3/2 of Al in AlCl3, bonded to 3 Cl, and to N of the surface; its own record has a doubt; its sort is unchecked against measurements. Here the slab is probably too thin or too distorted, so Ta's lines may be off by 0.8 eV, which can be most of a shift, and others are less sure.", "r²SCAN": 75.48, "RPBE": 75.29, "PBEsol": 75.12}, {"member": "AlMe2Cl", "note": "2p3/2 of Al in AlMe2Cl, bonded to 2 C and Cl, and to N of the surface; its own record has a doubt; its sort is unchecked against measurements. Here the slab is probably too thin or too distorted, so Ta's lines may be off by 0.8 eV, which can be most of a shift, and others are less sure.", "r²SCAN": 74.23, "RPBE": 74.16, "PBEsol": 73.99}, {"member": "AlMe3", "note": "2p3/2 of Al in AlMe3, bonded to 3 C, and to N of the surface; its own record has a doubt; its sort is unchecked against measurements. Here the slab is probably too thin or too distorted, so Ta's lines may be off by 0.8 eV, which can be most of a shift, and others are less sure.", "r²SCAN": 73.9, "RPBE": 73.84, "PBEsol": 73.67}, {"member": "AlMe2(OiPr)", "note": "2p3/2 of Al in AlMe2(OiPr), bonded to O and 2 C, and to N of the surface; its own record has a doubt; its sort is unchecked against measurements. Here the slab is probably too thin or too distorted, so Ta's lines may be off by 0.8 eV, which can be most of a shift, and others are less sure.", "r²SCAN": 74.1, "RPBE": 74.06, "PBEsol": 73.88}, {"member": "AlEt3", "note": "2p3/2 of Al in AlEt3, bonded to 3 C, and to N of the surface; its own record has a doubt; its sort is unchecked against measurements. Here the slab is probably too thin or too distorted, so Ta's lines may be off by 0.8 eV, which can be most of a shift, and others are less sure.", "r²SCAN": 73.5, "RPBE": 73.47, "PBEsol": 73.3}], "agreement": {"margin": 0.1, "all methods": {"on_each_member's_sign": {"agree": 5, "disagree": 0}, "on_each_pair's_order": {"agree": 9, "disagree": 0, "too_close_to_tell": 1}}, "RPBE against r²SCAN": {"on_each_member's_sign": {"agree": 5, "disagree": 0}, "on_each_pair's_order": {"agree": 9, "disagree": 0, "too_close_to_tell": 1}, "mean_difference": -0.078, "mean_absolute_difference_as_percent_of_the_mean_size": 0.1, "mean_absolute_difference_in_changes_between_members_as_percent_of_their_mean_size": 8.2}, "PBEsol against r²SCAN": {"on_each_member's_sign": {"agree": 5, "disagree": 0}, "on_each_pair's_order": {"agree": 10, "disagree": 0}, "mean_difference": -0.25, "mean_absolute_difference_as_percent_of_the_mean_size": 0.3, "mean_absolute_difference_in_changes_between_members_as_percent_of_their_mean_size": 7.9}}}, {"quantity": "shift of the named atom's line from the free molecule's, in eV", "methods_and_checks": ["Plane-wave PAW DFT in VASP 6.6.1, as the difference of total energies with and without a core hole, corrected on a surface for the hole's periodic images. Each functional takes the same structure, which r²SCAN+rVV10 in our DFT code relaxed, mostly from a learned potential's proposal. Each element's binding energies are tied to one measured line, so the functionals' agreement on their size shows little, and it's their changes between members that test them. The runs have a frozen core, and on our test molecules r²SCAN's 2p shifts of Al, Si, P and S were on average 6 to 7% larger than all-electron PySCF's, by up to 0.6 eV, and some metals' were off by as large a share or more. A small shift whose initial- and final-state parts nearly cancel can be off by a larger one. A member with unlike atoms of an element gives the sort that its note names. Unless the quantity names an element, that atom can be of another element from one member to the next, as the one that binds comes first. Outside metals each face has its own zero, its vacuum level, so a change of binding energy between faces includes that of their potentials, and spectra wouldn't show it as it stands. Members can differ in their site and coverage, and their own records have the known errors."], "members": [{"member": "AlCl3", "note": "2p3/2 of Al in AlCl3, bonded to 3 Cl, and to N of the surface; counted from free AlCl3's Al bonded to 3 Cl; its own record has a doubt; its sort is unchecked against measurements. Here the slab is probably too thin or too distorted, so Ta's lines may be off by 0.8 eV, which can be most of a shift, and others are less sure.", "r²SCAN": -3.88, "RPBE": -3.92, "PBEsol": -3.79}, {"member": "AlMe2Cl", "note": "2p3/2 of Al in AlMe2Cl, bonded to 2 C and Cl, and to N of the surface; counted from free AlMe2Cl's Al bonded to 2 C and Cl; its own record has a doubt; its sort is unchecked against measurements. Here the slab is probably too thin or too distorted, so Ta's lines may be off by 0.8 eV, which can be most of a shift, and others are less sure.", "r²SCAN": -2.94, "RPBE": -3.0, "PBEsol": -2.89}, {"member": "AlMe3", "note": "2p3/2 of Al in AlMe3, bonded to 3 C, and to N of the surface; counted from free AlMe3's Al bonded to 3 C; its own record has a doubt; its sort is unchecked against measurements. Here the slab is probably too thin or too distorted, so Ta's lines may be off by 0.8 eV, which can be most of a shift, and others are less sure.", "r²SCAN": -2.16, "RPBE": -2.26, "PBEsol": -2.15}, {"member": "AlMe2(OiPr)", "note": "2p3/2 of Al in AlMe2(OiPr), bonded to O and 2 C, and to N of the surface; counted from free AlMe2(OiPr)'s Al bonded to O and 2 C; its own record has a doubt; its sort is unchecked against measurements. Here the slab is probably too thin or too distorted, so Ta's lines may be off by 0.8 eV, which can be most of a shift, and others are less sure.", "r²SCAN": -2.06, "RPBE": -2.11, "PBEsol": -2.01}, {"member": "AlEt3", "note": "2p3/2 of Al in AlEt3, bonded to 3 C, and to N of the surface; counted from free AlEt3's Al bonded to 3 C; its own record has a doubt; its sort is unchecked against measurements. Here the slab is probably too thin or too distorted, so Ta's lines may be off by 0.8 eV, which can be most of a shift, and others are less sure.", "r²SCAN": -2.12, "RPBE": -2.2, "PBEsol": -2.09}], "agreement": {"margin": 0.1, "all methods": {"on_each_member's_sign": {"agree": 5, "disagree": 0}, "on_each_pair's_order": {"agree": 7, "disagree": 0, "too_close_to_tell": 3}}, "RPBE against r²SCAN": {"on_each_member's_sign": {"agree": 5, "disagree": 0}, "on_each_pair's_order": {"agree": 7, "disagree": 0, "too_close_to_tell": 3}, "mean_difference": -0.066, "mean_absolute_difference_as_percent_of_the_mean_size": 2.5, "mean_absolute_difference_in_changes_between_members_as_percent_of_their_mean_size": 3.4}, "PBEsol against r²SCAN": {"on_each_member's_sign": {"agree": 5, "disagree": 0}, "on_each_pair's_order": {"agree": 7, "disagree": 0, "too_close_to_tell": 3}, "mean_difference": 0.046, "mean_absolute_difference_as_percent_of_the_mean_size": 1.7, "mean_absolute_difference_in_changes_between_members_as_percent_of_their_mean_size": 4.0}}}, {"quantity": "Cl 2p3/2 binding energy from the Fermi level, in eV", "methods_and_checks": ["Plane-wave PAW DFT in VASP 6.6.1, as the difference of total energies with and without a core hole, corrected on a surface for the hole's periodic images. Each functional takes the same structure, which r²SCAN+rVV10 in our DFT code relaxed, mostly from a learned potential's proposal. Each element's binding energies are tied to one measured line, so the functionals' agreement on their size shows little, and it's their changes between members that test them. The runs have a frozen core, and on our test molecules r²SCAN's 2p shifts of Al, Si, P and S were on average 6 to 7% larger than all-electron PySCF's, by up to 0.6 eV, and some metals' were off by as large a share or more. A small shift whose initial- and final-state parts nearly cancel can be off by a larger one. A member with unlike atoms of an element gives the sort that its note names. Unless the quantity names an element, that atom can be of another element from one member to the next, as the one that binds comes first. Outside metals each face has its own zero, its vacuum level, so a change of binding energy between faces includes that of their potentials, and spectra wouldn't show it as it stands. Members can differ in their site and coverage, and their own records have the known errors."], "members": [{"member": "AlCl3", "note": "2p3/2 of Cl in AlCl3, bonded to Al, and to Ta of the surface; its own record has a doubt; its sort is unchecked against measurements. Here the slab is probably too thin or too distorted, so Ta's lines may be off by 0.8 eV, which can be most of a shift, and others are less sure.", "r²SCAN": 200.54, "RPBE": 200.47, "PBEsol": 200.39}, {"member": "AlMe2Cl", "note": "2p3/2 of Cl in AlMe2Cl, bonded to Al, and to Ta of the surface; its own record has a doubt; its sort is unchecked against measurements. Here the slab is probably too thin or too distorted, so Ta's lines may be off by 0.8 eV, which can be most of a shift, and others are less sure.", "r²SCAN": 200.28, "RPBE": 200.22, "PBEsol": 200.15}], "agreement": {"margin": 0.1, "all methods": {"on_each_member's_sign": {"agree": 2, "disagree": 0}, "on_each_pair's_order": {"agree": 1, "disagree": 0}}, "RPBE against r²SCAN": {"on_each_member's_sign": {"agree": 2, "disagree": 0}, "on_each_pair's_order": {"agree": 1, "disagree": 0}, "mean_difference": -0.065, "mean_absolute_difference_as_percent_of_the_mean_size": 0.0, "mean_absolute_difference_in_changes_between_members_as_percent_of_their_mean_size": 3.8}, "PBEsol against r²SCAN": {"on_each_member's_sign": {"agree": 2, "disagree": 0}, "on_each_pair's_order": {"agree": 1, "disagree": 0}, "mean_difference": -0.14, "mean_absolute_difference_as_percent_of_the_mean_size": 0.1, "mean_absolute_difference_in_changes_between_members_as_percent_of_their_mean_size": 7.7}}}, {"quantity": "shift from the substrate's own line, of a surface atom that the species has changed, in eV", "methods_and_checks": ["Plane-wave PAW DFT in VASP 6.6.1, as the difference of total energies with and without a core hole, corrected on a surface for the hole's periodic images. Each functional takes the same structure, which r²SCAN+rVV10 in our DFT code relaxed, mostly from a learned potential's proposal. Each element's binding energies are tied to one measured line, so the functionals' agreement on their size shows little, and it's their changes between members that test them. The runs have a frozen core, and on our test molecules r²SCAN's 2p shifts of Al, Si, P and S were on average 6 to 7% larger than all-electron PySCF's, by up to 0.6 eV, and some metals' were off by as large a share or more. A small shift whose initial- and final-state parts nearly cancel can be off by a larger one. A member with unlike atoms of an element gives the sort that its note names. Unless the quantity names an element, that atom can be of another element from one member to the next, as the one that binds comes first. Outside metals each face has its own zero, its vacuum level, so a change of binding energy between faces includes that of their potentials, and spectra wouldn't show it as it stands. Members can differ in their site and coverage, and their own records have the known errors."], "members": [{"member": "AlCl3", "note": "4f7/2 of surface Ta bonded to 5 N, and to Cl of the species; its own record has a doubt; its sort is unchecked against measurements. Here the slab is probably too thin or too distorted, so Ta's lines may be off by 0.8 eV, which can be most of a shift, and others are less sure.", "r²SCAN": -0.11, "RPBE": -0.13, "PBEsol": -0.13}, {"member": "AlMe2Cl", "note": "4f7/2 of surface Ta bonded to 5 N, and to C of the species; its own record has a doubt; its sort is unchecked against measurements. Here the slab is probably too thin or too distorted, so Ta's lines may be off by 0.8 eV, which can be most of a shift, and others are less sure.", "r²SCAN": -0.14, "RPBE": -0.17, "PBEsol": -0.17}, {"member": "AlMe3", "note": "4f7/2 of surface Ta bonded to 5 N and H, and to C of the species; its own record has a doubt; its sort is unchecked against measurements. Here the slab is probably too thin or too distorted, so Ta's lines may be off by 0.8 eV, which can be most of a shift, and others are less sure.", "r²SCAN": -0.08, "RPBE": -0.11, "PBEsol": -0.12}, {"member": "AlMe2(OiPr)", "note": "4f7/2 of surface Ta bonded to 5 N, and to O of the species; its own record has a doubt; its sort is unchecked against measurements. Here the slab is probably too thin or too distorted, so Ta's lines may be off by 0.8 eV, which can be most of a shift, and others are less sure.", "r²SCAN": -0.02, "RPBE": -0.06, "PBEsol": -0.07}, {"member": "AlEt3", "note": "4f7/2 of surface Ta bonded to 5 N and H, and to C of the species; its own record has a doubt; its sort is unchecked against measurements. Here the slab is probably too thin or too distorted, so Ta's lines may be off by 0.8 eV, which can be most of a shift, and others are less sure.", "r²SCAN": -0.15, "RPBE": -0.17, "PBEsol": -0.17}], "agreement": {"margin": 0.1, "all methods": {"on_each_member's_sign": {"agree": 3, "disagree": 0, "too_close_to_tell": 2}, "on_each_pair's_order": {"agree": 0, "disagree": 0, "too_close_to_tell": 10}}, "RPBE against r²SCAN": {"on_each_member's_sign": {"agree": 3, "disagree": 0, "too_close_to_tell": 2}, "on_each_pair's_order": {"agree": 2, "disagree": 0, "too_close_to_tell": 8}, "mean_difference": -0.028, "mean_absolute_difference_as_percent_of_the_mean_size": null, "mean_absolute_difference_in_changes_between_members_as_percent_of_their_mean_size": null}, "PBEsol against r²SCAN": {"on_each_member's_sign": {"agree": 3, "disagree": 0, "too_close_to_tell": 2}, "on_each_pair's_order": {"agree": 0, "disagree": 0, "too_close_to_tell": 10}, "mean_difference": -0.032, "mean_absolute_difference_as_percent_of_the_mean_size": null, "mean_absolute_difference_in_changes_between_members_as_percent_of_their_mean_size": null}}}, {"quantity": "C 1s binding energy from the Fermi level, in eV", "methods_and_checks": ["Plane-wave PAW DFT in VASP 6.6.1, as the difference of total energies with and without a core hole, corrected on a surface for the hole's periodic images. Each functional takes the same structure, which r²SCAN+rVV10 in our DFT code relaxed, mostly from a learned potential's proposal. Each element's binding energies are tied to one measured line, so the functionals' agreement on their size shows little, and it's their changes between members that test them. The runs have a frozen core, and on our test molecules r²SCAN's 2p shifts of Al, Si, P and S were on average 6 to 7% larger than all-electron PySCF's, by up to 0.6 eV, and some metals' were off by as large a share or more. A small shift whose initial- and final-state parts nearly cancel can be off by a larger one. A member with unlike atoms of an element gives the sort that its note names. Unless the quantity names an element, that atom can be of another element from one member to the next, as the one that binds comes first. Outside metals each face has its own zero, its vacuum level, so a change of binding energy between faces includes that of their potentials, and spectra wouldn't show it as it stands. Members can differ in their site and coverage, and their own records have the known errors."], "members": [{"member": "AlMe2Cl", "note": "1s of C in AlMe2Cl, bonded to 3 H and Al, and to Ta of the surface; its own record has a doubt; its sort is unchecked against measurements. Here the slab is probably too thin or too distorted, so Ta's lines may be off by 0.8 eV, which can be most of a shift, and others are less sure.", "r²SCAN": 284.65, "RPBE": 284.63, "PBEsol": 284.59}, {"member": "AlMe3", "note": "1s of C in AlMe3, bonded to 3 H and Al, and to Ta of the surface; its own record has a doubt; its sort is unchecked against measurements. Here the slab is probably too thin or too distorted, so Ta's lines may be off by 0.8 eV, which can be most of a shift, and others are less sure.", "r²SCAN": 284.7, "RPBE": 284.67, "PBEsol": 284.64}, {"member": "AlMe2(OiPr)", "note": "1s of C in AlMe2(OiPr), bonded to 3 H and Al, and to Ta of the surface; its own record has a doubt; its sort is unchecked against measurements. Here the slab is probably too thin or too distorted, so Ta's lines may be off by 0.8 eV, which can be most of a shift, and others are less sure.", "r²SCAN": 284.66, "RPBE": 284.65, "PBEsol": 284.6}, {"member": "AlEt3", "note": "1s of C in AlEt3, bonded to 2 H, C and Al, and to Ta of the surface; its own record has a doubt; its sort is unchecked against measurements. Here the slab is probably too thin or too distorted, so Ta's lines may be off by 0.8 eV, which can be most of a shift, and others are less sure.", "r²SCAN": 284.73, "RPBE": 284.7, "PBEsol": 284.7}], "agreement": {"margin": 0.1, "all methods": {"on_each_member's_sign": {"agree": 4, "disagree": 0}, "on_each_pair's_order": {"agree": 0, "disagree": 0, "too_close_to_tell": 6}}, "RPBE against r²SCAN": {"on_each_member's_sign": {"agree": 4, "disagree": 0}, "on_each_pair's_order": {"agree": 0, "disagree": 0, "too_close_to_tell": 6}, "mean_difference": -0.0225, "mean_absolute_difference_as_percent_of_the_mean_size": 0.0, "mean_absolute_difference_in_changes_between_members_as_percent_of_their_mean_size": null}, "PBEsol against r²SCAN": {"on_each_member's_sign": {"agree": 4, "disagree": 0}, "on_each_pair's_order": {"agree": 0, "disagree": 0, "too_close_to_tell": 6}, "mean_difference": -0.0525, "mean_absolute_difference_as_percent_of_the_mean_size": 0.0, "mean_absolute_difference_in_changes_between_members_as_percent_of_their_mean_size": null}}}]}